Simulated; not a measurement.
{"formula": "V2Mo3Cr4", "space_group": "P-3m1", "property": "Bader charges", "method": {"name": "r²SCAN, with Bader's analysis of the density", "program": "our DFT code", "known_error": "In our tests on over 100 crystals, our DFT code's and VASP's mean charges of an element differed by 0.01 e in the median, and by about 0.3 e at most, in perchlorates, where our DFT code's match a calculation with all the electrons."}, "notes": ["Sites are numbered by element in the order of the structure's list, and are given only where an element's atoms differ by 0.05 e or more.", "A Bader charge is not an oxidation state: in a salt it's usually smaller, and in an alloy it also counts how the atoms share the space.", "Our own script averages the atoms' charges, and gives any maximum of the density on a bond between two like atoms of a non-metal or metalloid to those atoms.", "Electrons between the atoms, as in an electride, count as an atom's unless the density has a maximum there.", "The remaining notes are on the crystal's structure and ground state.", "r²SCAN puts the magnetic metals Cr, Fe and Co too low in energy beside many of their compounds, so one that has been made can seem unstable, most of all where that element is among its competing phases.", "r²SCAN can give a metal moments that are too large, or that the real one lacks, and can choose the wrong order."], "structure": {"cell": {"a": 4.254, "c": 7.803}, "sites": [["V", "2d", "1/3", "2/3", 0.2169], ["Mo", "1a", 0, 0, 0], ["Mo", "2d", "1/3", "2/3", 0.5591], ["Cr", "2c", 0, 0, 0.3303], ["Cr", "2d", "1/3", "2/3", 0.8903]], "relaxed_in": "r²SCAN", "starting_structure": "a calculated one from the Alexandria database"}, "values": {"mean_charges_e": {"V": 0.66, "Mo": -0.43, "Cr": -0.01}, "charges_of_unlike_sites_e": {"Mo1": -0.5, "Mo2": -0.39, "Cr1": 0.05, "Cr2": -0.07}, "mean_basin_volumes_Å3": {"V": 10.9, "Mo": 16.9, "Cr": 12.5}}, "ground_state": {"method": "r²SCAN", "program": "our DFT code", "energy_above_hull_meV_per_atom": 134, "magnetic_order": "antiferromagnetic"}, "run_times": {"this_property": ["Our DFT code, r²SCAN single point with Bader charges (18 atoms, 450 k-points, spin-polarised): 60 s on 16 vCPUs (AMD EPYC)."]}}